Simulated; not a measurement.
{"formula": "NbFeRhGa", "space_group": "F-43m", "property": "relaxed structure and formation energy", "method": {"name": "r²SCAN", "program": "dft", "known_error": "On magnetic metals in our tests, it missed measured formation enthalpies by 0.08 eV per atom and volumes by 2% on average. Its competing phases and elements may have used any of our builds. Put on one zero, their energies agreed within 0.13 meV per atom in nine of ten, but about one magnetic run in fifty ended in another state."}, "notes": ["A learned potential took the relaxation's first steps, and DFT finished it. No distortion of lower symmetry was looked for, except any that an order of spins or orbitals brings, so the crystal may be unstable against one.", "The hull is built from a list of measured and predicted phases of these elements, in the same method. Most of those were relaxed by a learned potential and then loosely by DFT, which in a few left the potential's cell as it was.", "In our tests the cohesive energies of 22 transition metals missed by 0.4 eV per atom on average, and a compound carries its elements' errors in proportion.", "The states at the Fermi level are averaged over about 0.1 eV.", "Our list of phases has no other structure of this formula, so none was compared.", "r²SCAN puts the magnetic metals Cr, Fe and Co too low in energy beside many of their compounds, so one that has been made can seem unstable, most of all where that element is among its competing phases. In our tests, the formation energies of CoSb, Co₂P, Zr₂Co, HfCo₂, FeGe, FeSi and Cr₃Si lay about 0.1 to 0.2 eV per atom above measured ones, but those of Pt's alloys with Cr or Fe (CrPt₃, FePt, FePt₃ and Fe₃Pt) lay about as far below.", "r²SCAN can give a metal moments that are too large, or that the real one lacks, and can choose the wrong order."], "caution": "Some of these results are doubtful; see the notes after them.", "structure": {"cell": {"a": 6.106}, "sites": [["Nb", "4a", 0, 0, 0], ["Fe", "4c", 0.25, 0.25, 0.25], ["Rh", "4d", 0.75, 0.75, 0.75], ["Ga", "4b", 0.5, 0.5, 0.5]], "relaxed_in": "r²SCAN", "before_relaxation": {"source": "a calculated one from the Open Quantum Materials Database", "space_group": "F-43m", "cell": {"a": 6.11}, "sites": [["Nb", "4a", 0, 0, 0], ["Fe", "4c", 0.25, 0.25, 0.25], ["Rh", "4d", 0.75, 0.75, 0.75], ["Ga", "4b", 0.5, 0.5, 0.5]]}}, "values": {"formation_energy_eV_per_atom": -0.401, "energy_above_hull_meV_per_atom": 71, "cohesive_energy_eV_per_atom": 5.25, "band_gap_eV": 0.0, "states_at_fermi_level_per_eV_per_atom": 0.32, "unenhanced_sommerfeld_coefficient_mJ_per_K2_per_mol_of_atoms": 0.75, "density_g_per_cm3": 9.38, "volume_Å3_per_atom": 14.23, "magnetic_order": "antiferromagnetic", "kind_of_order_is_decided_in_this_method": true, "net_moment_μB_per_formula_unit": 0.0, "dimensions_of_bonding": 3, "is_polar": false, "nearest_neighbours_Å": {"Fe–Ga": 2.64, "Nb–Fe": 2.64, "Nb–Rh": 2.64}, "neighbours": {"Nb": "4 Fe at 2.64 Å, 4 Rh at 2.64 Å and 6 Ga at 3.05 Å", "Fe": "4 Nb at 2.64 Å, 4 Ga at 2.64 Å and 6 Rh at 3.05 Å", "Rh": "4 Nb at 2.64 Å, 4 Ga at 2.64 Å and 6 Fe at 3.05 Å", "Ga": "4 Fe at 2.64 Å, 4 Rh at 2.64 Å and 6 Nb at 3.05 Å"}, "lowest_mixture_of_other_formulas": [{"formula": "NbRhGa", "space_group": "P6_3/mmc", "share_of_atoms": 0.75, "formation_energy_eV_per_atom": -0.63, "structure_is_from": "OQMD"}, {"formula": "Fe", "share_of_atoms": 0.25}], "energy_above_that_mixture_meV_per_atom": 71}, "notes_on_the_results": {"notes": ["The formation energy is relative to bcc Nb, ferromagnetic bcc Fe, fcc Rh and α-Ga.", "In its magnetic order, a distortion strains the crystal by up to 1.1%, which is averaged out in the structure that is given."]}, "run_times": {"relaxation_and_ground_state": ["The learned potential PET-OMat, first guess at the structure, which DFT may not use (4 atoms): 9 s on 4 vCPUs (AMD EPYC).", "r²SCAN single point, 11 runs: from 4 s (4 atoms, 9×9×9 k-mesh, light settings) to 35 s (8 atoms, 768 k-points, spin-polarised) on 4 vCPUs (AMD EPYC), summing to 2.6 min.", "r²SCAN single point (16 atoms, 256 k-points, spin-polarised, light settings): 31 s on 16 vCPUs (Intel Xeon).", "r²SCAN relaxation, 3 runs (4 atoms, 9×9×9 k-mesh, spin-polarised): from 8 s (5 steps) to 10 s (7 steps) on 4 vCPUs (AMD EPYC), summing to 27 s.", "r²SCAN relaxation, 5 runs (spin-polarised): from 7 s (4 atoms, 16×16×16 k-mesh, 4 steps) to 46 s (16 atoms, 200 k-points, 6 steps) on 16 vCPUs, summing to 1.7 min.", "r²SCAN single point, 2 runs (4 atoms, spin-polarised, light settings): 13 s (9×9×9 k-mesh) and 15 s (864 k-points) on 4 vCPUs (AMD EPYC).", "r²SCAN single point with band energies (8 atoms, 768 k-points, bands at 186 k-points, spin-polarised): 15 s on 16 vCPUs (AMD EPYC).", "Together these used 54 vCPU-minutes."]}}